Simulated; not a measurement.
{"material": "amorphous AlErO₃ on monolayer MoTe₂", "family": "amorphous insulators on monolayer channels", "design": {"channel": "MoTe2", "host": "Al", "guest": "Er", "share": 0.5, "nitrogen": 0}, "what": "one periodic stack of amorphous AlErO₃ and monolayer MoTe₂, with two interfaces", "formula": "Al30Er30Mo12H8O94Te24", "method": "A stack is periodic, with one perfect trigonal prismatic sheet of 12 formula units between the two faces of a film of the insulator. The film was melted and quenched alone by the learned potential PET-MAD, with every mass set to 25 u, and four hydrogens on each face, which extra anions balance (two H₂O in an oxide). Restraints kept it within 21 Å, the anions apart, and each hydrogen on an anion near its face. That potential, with D3's dispersion, laid the sheet on the film and set the stack's height. Then r²SCAN+rVV10 relaxed its atoms for up to about eight steps at Γ, and r²SCAN at one other k-point lined up the sheet and the film's middle by the potentials at their atoms. The insulator's edges are medians over 6 cells of the glass alone, which PET-MAD quenched and r²SCAN relaxed. They are from PBE0 with 1/ε∞ of exact exchange, in one snapshot of PET-MAD's zero-point and 300 K vibrations. The sheet is cut from the 2H crystal, as r²SCAN+rVV10 relaxes that. Its edges are the free sheet's in HSE06, each moved as spin–orbit coupling moves r²SCAN's. The code is our DFT code, but for the crystal, the spin–orbit shifts and the glass's ε∞, which are VASP's.", "check_against_measurements": {"summary": "This method failed its check, against 20 barriers for holes by photoemission on MoS₂ and WS₂ of one or more layers. A change of insulator was 1.31 eV off (root mean square), where 0.5 was allowed and predicting no change gives 1.28. The values were 1.0 eV off, and the worst, one each of TiO₂ and ZnO, 2.5 eV. Three changes of channel on silica were 0.95 eV off, against 0.57. Six conduction edges by internal photoemission were from 0.4 eV too low to 1.4 eV too high. These figures are from before hydrogen was tethered to the anions in the melt. The channel's gap, which the barrier for electrons subtracts, is unchecked, as are the density, the permittivity and the bonds.", "properties": {}}, "known_limit": "Where our DFT code holds a lanthanide's 4f shell in the core, it uses pslibrary's PAW files with an added f projector. That projector was set by agreement with VASP, so a repeat in VASP isn't wholly independent.", "caveats": ["The barriers rest on the dipoles of the film's faces, which the potential and the assumed amount of hydrogen set, and the standard errors leave that out. The potential feels no long-range field, and nothing keeps a film unpolarised. So a stack's barriers are for the film's middle, between faces whose own can differ by 2 eV. An insulator that is grown on a sheet may meet it quite differently, and its screening of the sheet's gap isn't included.", "A stack has a gap if r²SCAN gives it over 0.3 eV at its one k-point. The others are averaged in, and the mean is unsound if they are the majority.", "The learned potential treated Er as Y. DFT has Er with its 4f shell in the core, so the edges leave out any 4f levels.", "By our own rule, a cell is partly crystallised if its cations' strongest Bragg peak is over half a perfect crystal's. Glassy ones have 0.15 to 0.4 of it, and some lie between.", "The hybrid's gaps of these glasses can miss those of real films by about 2 eV either way. Silica's is 9.9 eV against a measured 8.9 (Afanas'ev and Stesmans, 2000).", "The quick quench leaves defects in some films, such as molecules of water, or silicon with under four anions."], "this_stack": {"electron_barrier_ev": 2.153, "hole_barrier_ev": 2.858, "r2scan_gap_at_one_k_point_ev": 1.52}, "mean_of_all_stacks": {"electron_barrier_ev": 2.323, "hole_barrier_ev": 2.687, "percent_with_a_gap": 100.0}, "partly_crystallised": false, "strongest_bragg_peak_of_the_cations": 0.205, "closest_pair_across_without_hydrogen": {"atoms": "Te–O", "angstrom": 2.99}, "hydrogens_on_no_anion": 0, "quench_ps": 14.7, "structure_from_learned_potential": {"lattice_angstrom": [[12.271, 0.0, 0.0], [-6.135, 10.627, 0.0], [0.0, 0.0, 26.799]], "sites_fractional": [["Mo", 0.1872, 0.6824, 0.0676], ["Te", 0.8511, 0.3445, 0.0016], ["Te", 0.8541, 0.3466, 0.1359], ["Mo", 0.3522, 0.0134, 0.0693], ["Te", 0.0189, 0.6819, 0.0022], ["Te", 0.0208, 0.6794, 0.1356], ["Mo", 0.1849, 0.1794, 0.0693], ["Te", 0.8556, 0.8474, 0.0013], ["Te", 0.8513, 0.8456, 0.1353], ["Mo", 0.3539, 0.5134, 0.0661], ["Te", 0.0196, 0.1793, 0.0011], ["Te", 0.0179, 0.1796, 0.1361], ["Mo", 0.5194, 0.8467, 0.067], ["Te", 0.1833, 0.5131, 0.0011], ["Te", 0.1883, 0.5142, 0.1322], ["Mo", 0.5203, 0.347, 0.0686], ["Te", 0.1855, 0.0128, 0.0023], ["Te", 0.1863, 0.0142, 0.1371], ["Mo", 0.6877, 0.6793, 0.0669], ["Te", 0.3529, 0.344, 0.0015], ["Te", 0.3526, 0.3484, 0.1352], ["Mo", 0.8533, 0.0135, 0.0681], ["Te", 0.5209, 0.6804, 0.9996], ["Te", 0.5209, 0.6793, 0.1323], ["Mo", 0.6863, 0.1795, 0.0691], ["Te", 0.3526, 0.8485, 0.0007], ["Te", 0.354, 0.8461, 0.1352], ["Mo", 0.8533, 0.5125, 0.0685], ["Te", 0.5194, 0.1792, 0.0024], ["Te", 0.5195, 0.1805, 0.136], ["Mo", 0.0205, 0.8478, 0.0697], ["Te", 0.6874, 0.5111, 0.0007], ["Te", 0.6871, 0.514, 0.1351], ["Mo", 0.0178, 0.3444, 0.068], ["Te", 0.6871, 0.0144, 0.0011], ["Te", 0.6853, 0.0109, 0.135], ["Er", 0.7167, 0.804, 0.3423], ["O", 0.668, 0.1576, 0.6903], ["Er", 0.6945, 0.5029, 0.3607], ["O", 0.3217, 0.1124, 0.3689], ["Er", 0.9088, 0.1339, 0.6422], ["O", 0.1412, 0.2328, 0.2578], ["Al", 0.422, 0.8177, 0.6855], ["O", 0.6975, 0.8752, 0.2652], ["O", 0.8272, 0.5286, 0.7731], ["O", 0.3498, 0.9777, 0.775], ["O", 0.5103, 0.549, 0.5074], ["Al", 0.7936, 0.832, 0.5648], ["O", 0.0953, 0.8782, 0.5736], ["O", 0.5635, 0.2883, 0.3387], ["Er", 0.7634, 0.5155, 0.6007], ["O", 0.8909, 0.5704, 0.3873], ["Al", 0.3293, 0.6401, 0.8249], ["O", 0.6634, 0.079, 0.2544], ["O", 0.9501, 0.8502, 0.4175], ["Er", 0.253, 0.6973, 0.5191], ["O", 0.9917, 0.8858, 0.6723], ["Er", 0.1868, 0.3656, 0.4505], ["Er", 0.1375, 0.0943, 0.3055], ["Al", 0.3721, 0.0762, 0.8272], ["O", 0.5022, 0.7062, 0.3537], ["O", 0.2016, 0.4988, 0.6736], ["Er", 0.8292, 0.0909, 0.2985], ["O", 0.9383, 0.0259, 0.811], ["O", 0.0625, 0.4181, 0.4072], ["O", 0.2631, 0.027, 0.6628], ["O", 0.3431, 0.1795, 0.2737], ["O", 0.3869, 0.9225, 0.5305], ["O", 0.0913, 0.0453, 0.4841], ["Al", 0.4052, 0.5423, 0.3431], ["O", 0.7776, 0.3557, 0.6325], ["O", 0.799, 0.287, 0.8467], ["O", 0.6145, 0.264, 0.7729], ["O", 0.594, 0.397, 0.4318], ["Al", 0.6546, 0.1951, 0.8209], ["Er", 0.9026, 0.1814, 0.8128], ["O", 0.0035, 0.5192, 0.7186], ["Er", 0.4961, 0.9113, 0.8096], ["O", 0.1155, 0.2912, 0.8031], ["Al", 0.2322, 0.8149, 0.7681], ["Er", 0.9611, 0.4949, 0.4462], ["Er", 0.8399, 0.2132, 0.5196], ["Al", 0.7205, 0.5679, 0.7489], ["O", 0.2648, 0.9918, 0.4647], ["O", 0.691, 0.0792, 0.7926], ["Al", 0.5019, 0.3164, 0.77], ["Er", 0.0515, 0.8409, 0.4921], ["O", 0.2281, 0.0147, 0.8598], ["O", 0.2645, 0.5314, 0.8769], ["O", 0.4225, 0.6993, 0.2423], ["O", 0.4527, 0.6967, 0.6907], ["O", 0.6337, 0.7876, 0.568], ["O", 0.8192, 0.7274, 0.5997], ["O", 0.5485, 0.4213, 0.6062], ["Er", 0.0738, 0.1337, 0.5549], ["O", 0.6287, 0.0451, 0.4963], ["O", 0.8463, 0.8037, 0.5069], ["Al", 0.6929, 0.0521, 0.7262], ["Al", 0.2482, 0.8719, 0.3089], ["O", 0.7321, 0.7156, 0.7497], ["Er", 0.5615, 0.9228, 0.565], ["O", 0.3157, 0.2771, 0.4646], ["O", 0.5016, 0.1927, 0.494], ["O", 0.5077, 0.1388, 0.6174], ["O", 0.0175, 0.2836, 0.5807], ["O", 0.0741, 0.7527, 0.7758], ["O", 0.7618, 0.2818, 0.4516], ["Al", 0.437, 0.152, 0.3172], ["Er", 0.4198, 0.3206, 0.3919], ["O", 0.9078, 0.2584, 0.7353], ["Er", 0.509, 0.6202, 0.7553], ["O", 0.8665, 0.1594, 0.382], ["O", 0.5288, 0.9326, 0.7281], ["O", 0.9937, 0.1943, 0.4834], ["O", 0.5683, 0.4776, 0.7779], ["O", 0.3843, 0.5714, 0.5948], ["O", 0.9341, 0.5184, 0.9082], ["O", 0.7964, 0.0026, 0.7053], ["Er", 0.7965, 0.3687, 0.7152], ["O", 0.4953, 0.7374, 0.8208], ["Al", 0.3151, 0.982, 0.4037], ["Er", 0.1231, 0.6318, 0.6573], ["O", 0.9879, 0.2978, 0.3036], ["O", 0.1932, 0.4924, 0.5059], ["Al", 0.7992, 0.7934, 0.446], ["Al", 0.2581, 0.1238, 0.4862], ["O", 0.0922, 0.6877, 0.4791], ["Al", 0.1594, 0.3647, 0.8627], ["O", 0.9299, 0.9943, 0.331], ["Al", 0.668, 0.1964, 0.6254], ["Al", 0.0118, 0.2923, 0.367], ["O", 0.3582, 0.486, 0.4063], ["Er", 0.1129, 0.4246, 0.7442], ["O", 0.7988, 0.6893, 0.3221], ["O", 0.3743, 0.2114, 0.8064], ["O", 0.6551, 0.9666, 0.3428], ["O", 0.4291, 0.8825, 0.6275], ["O", 0.4366, 0.4817, 0.6893], ["O", 0.7326, 0.1159, 0.5938], ["O", 0.2175, 0.2682, 0.8832], ["O", 0.2853, 0.1586, 0.5509], ["Er", 0.4835, 0.3648, 0.5315], ["Er", 0.4446, 0.0901, 0.6984], ["O", 0.4091, 0.9985, 0.3047], ["Er", 0.9849, 0.7609, 0.3532], ["Er", 0.5105, 0.8879, 0.2864], ["O", 0.4501, 0.7344, 0.5064], ["Er", 0.9684, 0.0566, 0.4197], ["O", 0.4986, 0.4732, 0.3356], ["O", 0.4672, 0.0069, 0.4198], ["O", 0.6887, 0.4189, 0.5265], ["O", 0.2706, 0.7786, 0.7089], ["Al", 0.4936, 0.6473, 0.5501], ["O", 0.4628, 0.2742, 0.7062], ["Al", 0.9888, 0.5908, 0.7751], ["O", 0.2697, 0.4958, 0.3065], ["Er", 0.5064, 0.6547, 0.4408], ["O", 0.2932, 0.7604, 0.8169], ["O", 0.0101, 0.3245, 0.8829], ["Al", 0.651, 0.3229, 0.4725], ["O", 0.9417, 0.4127, 0.5227], ["O", 0.033, 0.5006, 0.8132], ["O", 0.1257, 0.9024, 0.2938], ["Er", 0.6773, 0.0579, 0.4136], ["Al", 0.0785, 0.4395, 0.5551], ["O", 0.6897, 0.492, 0.6893], ["O", 0.1458, 0.5901, 0.5825], ["Al", 0.1323, 0.367, 0.2702], ["O", 0.5115, 0.086, 0.8507], ["Er", 0.315, 0.012, 0.5868], ["Al", 0.9423, 0.4168, 0.8658], ["O", 0.2076, 0.8437, 0.3736], ["O", 0.2755, 0.7533, 0.2865], ["Al", 0.5249, 0.414, 0.67], ["O", 0.8808, 0.9971, 0.578], ["O", 0.1418, 0.4906, 0.234], ["O", 0.1181, 0.2293, 0.3794], ["Al", 0.1283, 0.0384, 0.6764], ["O", 0.7576, 0.91, 0.4286], ["Al", 0.9755, 0.7907, 0.6208], ["O", 0.9643, 0.6459, 0.6326], ["O", 0.0872, 0.1332, 0.6397], ["O", 0.1096, 0.0592, 0.7395], ["O", 0.6812, 0.6679, 0.4133], ["Al", 0.2641, 0.6132, 0.2659], ["Er", 0.1508, 0.129, 0.8125], ["Al", 0.4771, 0.0395, 0.4849], ["Al", 0.3601, 0.5513, 0.6575], ["O", 0.3028, 0.5334, 0.7787], ["Er", 0.8935, 0.9078, 0.7411], ["H", 0.4666, 0.6588, 0.2297], ["H", 0.3725, 0.2577, 0.2563], ["H", 0.6509, 0.1422, 0.2387], ["H", 0.7167, 0.8464, 0.2348], ["H", 0.2485, 0.5543, 0.9098], ["H", 0.2693, 0.2796, 0.9119], ["H", 0.9504, 0.5987, 0.8962], ["H", 0.1849, 0.9343, 0.876]]}, "structure_after_r2scan": {"lattice_angstrom": [[12.271, 0.0, 0.0], [-6.135, 10.627, 0.0], [0.0, 0.0, 26.799]], "sites_fractional": [["Mo", 0.2528, 0.6934, 0.072], ["Te", 0.9176, 0.3556, 0.0039], ["Te", 0.9182, 0.3553, 0.1396], ["Mo", 0.4199, 0.0247, 0.0709], ["Te", 0.0858, 0.6906, 0.0047], ["Te", 0.0855, 0.6899, 0.1396], ["Mo", 0.2511, 0.1917, 0.0706], ["Te", 0.9199, 0.8562, 0.0033], ["Te", 0.9182, 0.857, 0.1386], ["Mo", 0.4224, 0.5235, 0.0696], ["Te", 0.0843, 0.19, 0.0029], ["Te", 0.0838, 0.1882, 0.1382], ["Mo", 0.5837, 0.856, 0.071], ["Te", 0.2503, 0.5235, 0.0062], ["Te", 0.2544, 0.5221, 0.1362], ["Mo", 0.5839, 0.3558, 0.0705], ["Te", 0.2509, 0.023, 0.0045], ["Te", 0.252, 0.0248, 0.138], ["Mo", 0.7529, 0.6918, 0.0707], ["Te", 0.4184, 0.3558, 0.0026], ["Te", 0.4183, 0.3571, 0.1378], ["Mo", 0.92, 0.0225, 0.0703], ["Te", 0.5871, 0.6919, 0.003], ["Te", 0.5857, 0.6899, 0.1375], ["Mo", 0.7519, 0.1915, 0.0713], ["Te", 0.418, 0.8573, 0.0038], ["Te", 0.4199, 0.8601, 0.1387], ["Mo", 0.9207, 0.5223, 0.0716], ["Te", 0.5859, 0.1904, 0.0033], ["Te", 0.5851, 0.1915, 0.1381], ["Mo", 0.084, 0.8555, 0.0718], ["Te", 0.7538, 0.5236, 0.0044], ["Te", 0.7518, 0.5232, 0.1375], ["Mo", 0.0814, 0.353, 0.0714], ["Te", 0.7516, 0.0239, 0.0042], ["Te", 0.7534, 0.0234, 0.1374], ["Er", 0.701, 0.8059, 0.3455], ["O", 0.6471, 0.1561, 0.6886], ["Er", 0.6783, 0.5088, 0.3655], ["O", 0.3107, 0.1135, 0.3758], ["Er", 0.8882, 0.1173, 0.6363], ["O", 0.1213, 0.231, 0.2619], ["Al", 0.4182, 0.8136, 0.6848], ["O", 0.6782, 0.8715, 0.2705], ["O", 0.8108, 0.5279, 0.7689], ["O", 0.3402, 0.9746, 0.7693], ["O", 0.4916, 0.5461, 0.5072], ["Al", 0.7781, 0.8255, 0.5635], ["O", 0.0816, 0.8758, 0.5712], ["O", 0.5474, 0.2923, 0.343], ["Er", 0.7459, 0.5108, 0.6003], ["O", 0.8733, 0.5728, 0.3926], ["Al", 0.3117, 0.6403, 0.8253], ["O", 0.6419, 0.0672, 0.2565], ["O", 0.9357, 0.8522, 0.4173], ["Er", 0.2377, 0.6967, 0.5213], ["O", 0.973, 0.88, 0.6692], ["Er", 0.1697, 0.3656, 0.4498], ["Er", 0.1146, 0.0957, 0.3099], ["Al", 0.358, 0.069, 0.8228], ["O", 0.4872, 0.7096, 0.3563], ["O", 0.1838, 0.4933, 0.6758], ["Er", 0.8074, 0.0878, 0.302], ["O", 0.9254, 0.0167, 0.8082], ["O", 0.0446, 0.4163, 0.4086], ["O", 0.2488, 0.0234, 0.6575], ["O", 0.3219, 0.1877, 0.2848], ["O", 0.3754, 0.9214, 0.5315], ["O", 0.073, 0.0444, 0.4827], ["Al", 0.3899, 0.5457, 0.3449], ["O", 0.7566, 0.3513, 0.6305], ["O", 0.7891, 0.2763, 0.8512], ["O", 0.6134, 0.2673, 0.775], ["O", 0.5742, 0.3978, 0.435], ["Al", 0.6463, 0.1901, 0.8223], ["Er", 0.8916, 0.1722, 0.8146], ["O", 0.9779, 0.5068, 0.7131], ["Er", 0.4855, 0.9094, 0.8034], ["O", 0.0888, 0.2701, 0.7896], ["Al", 0.2211, 0.8125, 0.7632], ["Er", 0.9498, 0.4974, 0.4483], ["Er", 0.8266, 0.215, 0.519], ["Al", 0.7049, 0.5673, 0.7454], ["O", 0.2473, 0.9895, 0.4686], ["O", 0.6806, 0.073, 0.794], ["Al", 0.4944, 0.3093, 0.7679], ["Er", 0.0386, 0.8415, 0.491], ["O", 0.2095, 0.0064, 0.8524], ["O", 0.2535, 0.5408, 0.8783], ["O", 0.409, 0.7022, 0.2449], ["O", 0.4324, 0.6828, 0.6953], ["O", 0.619, 0.7838, 0.5669], ["O", 0.8032, 0.7203, 0.5982], ["O", 0.5303, 0.4151, 0.6043], ["Er", 0.0587, 0.1342, 0.5528], ["O", 0.6187, 0.0458, 0.4971], ["O", 0.8357, 0.8, 0.5065], ["Al", 0.6991, 0.0712, 0.7264], ["Al", 0.2315, 0.8733, 0.312], ["O", 0.7101, 0.7127, 0.747], ["Er", 0.5499, 0.9196, 0.5638], ["O", 0.2984, 0.2787, 0.4631], ["O", 0.4901, 0.1924, 0.4959], ["O", 0.4897, 0.1253, 0.6134], ["O", 0.0008, 0.2786, 0.579], ["O", 0.0619, 0.7458, 0.7672], ["O", 0.749, 0.2828, 0.4533], ["Al", 0.4213, 0.153, 0.3224], ["Er", 0.4059, 0.3234, 0.3924], ["O", 0.8669, 0.2433, 0.7366], ["Er", 0.4958, 0.6118, 0.7558], ["O", 0.8479, 0.1576, 0.384], ["O", 0.5262, 0.9351, 0.7251], ["O", 0.9775, 0.1948, 0.4828], ["O", 0.5542, 0.4711, 0.7748], ["O", 0.3703, 0.5645, 0.597], ["O", 0.939, 0.5147, 0.907], ["O", 0.7899, 0.0053, 0.7026], ["Er", 0.7714, 0.3639, 0.7125], ["O", 0.4753, 0.7283, 0.8137], ["Al", 0.3006, 0.9794, 0.4076], ["Er", 0.109, 0.6279, 0.6573], ["O", 0.9668, 0.2955, 0.3048], ["O", 0.1766, 0.493, 0.5048], ["Al", 0.7851, 0.7931, 0.4466], ["Al", 0.2392, 0.1251, 0.4841], ["O", 0.0794, 0.6876, 0.4807], ["Al", 0.1695, 0.385, 0.8421], ["O", 0.9076, 0.9941, 0.3339], ["Al", 0.6512, 0.191, 0.6235], ["Al", 0.992, 0.2906, 0.368], ["O", 0.34, 0.4883, 0.4079], ["Er", 0.077, 0.408, 0.7409], ["O", 0.7834, 0.6916, 0.3266], ["O", 0.362, 0.2042, 0.8015], ["O", 0.6385, 0.9665, 0.346], ["O", 0.4272, 0.869, 0.6255], ["O", 0.4158, 0.4681, 0.6907], ["O", 0.7204, 0.113, 0.5924], ["O", 0.2301, 0.2905, 0.8644], ["O", 0.2673, 0.1628, 0.5489], ["Er", 0.471, 0.3664, 0.5293], ["Er", 0.428, 0.0776, 0.693], ["O", 0.3933, 0.0003, 0.3077], ["Er", 0.9674, 0.7594, 0.3555], ["Er", 0.4931, 0.8848, 0.2909], ["O", 0.432, 0.7306, 0.5077], ["Er", 0.9504, 0.0566, 0.4207], ["O", 0.4882, 0.4811, 0.34], ["O", 0.4532, 0.0035, 0.4224], ["O", 0.6754, 0.422, 0.5265], ["O", 0.2633, 0.7772, 0.7046], ["Al", 0.4758, 0.6428, 0.5512], ["O", 0.4616, 0.2663, 0.7034], ["Al", 0.9704, 0.5852, 0.7695], ["O", 0.2539, 0.4969, 0.3081], ["Er", 0.4884, 0.6526, 0.4423], ["O", 0.2806, 0.7612, 0.813], ["O", 0.0172, 0.3264, 0.8695], ["Al", 0.6379, 0.3243, 0.4732], ["O", 0.9271, 0.4129, 0.5233], ["O", 0.0125, 0.4936, 0.8068], ["O", 0.1078, 0.9055, 0.2995], ["Er", 0.6632, 0.0545, 0.416], ["Al", 0.0638, 0.4375, 0.5548], ["O", 0.6744, 0.4913, 0.6858], ["O", 0.1349, 0.5869, 0.5837], ["Al", 0.1136, 0.3672, 0.2716], ["O", 0.496, 0.0771, 0.8469], ["Er", 0.2991, 0.0185, 0.5812], ["Al", 0.9372, 0.4114, 0.8627], ["O", 0.1917, 0.8429, 0.377], ["O", 0.2599, 0.755, 0.289], ["Al", 0.5079, 0.4063, 0.6682], ["O", 0.866, 0.9918, 0.5745], ["O", 0.1268, 0.4919, 0.2346], ["O", 0.0976, 0.2261, 0.3804], ["Al", 0.1118, 0.0313, 0.6723], ["O", 0.7438, 0.9112, 0.43], ["Al", 0.9608, 0.7844, 0.6183], ["O", 0.952, 0.6408, 0.6298], ["O", 0.0704, 0.1258, 0.6353], ["O", 0.0935, 0.0493, 0.7355], ["O", 0.6632, 0.6681, 0.4154], ["Al", 0.2485, 0.6148, 0.2671], ["Er", 0.1366, 0.1241, 0.8068], ["Al", 0.468, 0.0402, 0.487], ["Al", 0.3414, 0.5409, 0.6595], ["O", 0.2575, 0.5031, 0.7894], ["Er", 0.8787, 0.9066, 0.7383], ["H", 0.4539, 0.6634, 0.2313], ["H", 0.3495, 0.2554, 0.2612], ["H", 0.6284, 0.1289, 0.2398], ["H", 0.6916, 0.8413, 0.2393], ["H", 0.2374, 0.5502, 0.9128], ["H", 0.299, 0.3148, 0.887], ["H", 0.9781, 0.6021, 0.8983], ["H", 0.1647, 0.9257, 0.8683]]}, "definitions": "The barrier for holes is the channel's valence edge less the insulator's, and that for electrons is the insulator's conduction edge less the channel's. By our own rule, the glass's valence edge passes over one filled level for every 20 anions, which in oxides usually puts it 0.2 to 0.7 eV under the highest, and with nitrogen can put it further. Its conduction edge passes over up to as many empty levels that are spread over fewer than ten atoms.", "run_times": ["r²SCAN and HSE06 on the channel in our DFT code, 2 runs (3 to 12 atoms): 17 to 235 s each on 16 vCPUs (AMD EPYC, Intel Xeon).", "melt, quench and vibrations of the glass with PET-MAD, 6 runs (110 atoms): 2,322 to 3,211 s each on 4 vCPUs (AMD EPYC).", "r²SCAN relaxation of the glass in our DFT code, 6 runs (110 atoms): 105 to 1,560 s each on 16 vCPUs (AMD EPYC, Intel Xeon).", "levels of the glass in our DFT code, once with HSE06 and twice with dielectric-dependent PBE0, 6 runs (110 atoms): 203 to 401 s each on 16 vCPUs (AMD EPYC, Intel Xeon).", "melt and quench of the film with PET-MAD, 16 runs (162 atoms): 2,057 to 3,717 s each on 4 vCPUs (AMD EPYC).", "relaxation of the sheet on the film with PET-MAD and D3, 16 runs (198 atoms): 492 to 860 s each on 4 vCPUs (AMD EPYC, Intel Xeon).", "r²SCAN+rVV10 relaxation of the stack in our DFT code, 15 runs (198 atoms): 114 to 372 s each on 16 vCPUs (AMD EPYC, Intel Xeon).", "r²SCAN+rVV10 relaxation of the stack in our DFT code, with no result as it stopped with an error, 2 runs: 229 to 234 s each on 16 vCPUs (AMD EPYC)."]}